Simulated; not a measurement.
{"series": "Exchange of hydroxide, oxide or water for C₂H₅NO₂, to give W(VI) with n × glycinate, at a net charge of −1", "what_changes": "the number of ligands, n", "about": "These values are gathered from the members' own records, and the series may have further members that aren't given here. A pair of members is compared in the methods that have both. The methods disagree on it if two put it in opposite orders, each by more than any stated margin, and it's otherwise too close to tell if one is within that margin. Signs are counted likewise. A percentage is null where the mean size is within the margin. Agreement between methods doesn't show that they're right.", "quantities": [{"quantity": "log₁₀ K of exchange, with 12 outer waters", "methods_and_checks": ["Single points in def2-TZVPD and SMD water, with any CCSD(T) in a local approximation (DLPNO) and near its basis limit, on B3LYP-D4's structures and vibrations of the lowest forms that a learned potential proposed, at 25 °C. Any CCSD(T) has ωB97M-V's outer waters. All methods share their arrangements, which scatter by about 6 kJ/mol a solute, so small differences between members may be chance. We found too few measured constants of this sort to check it. As a rough guide, this is the check of our binding constants. Against 553 binding constants that were measured, or follow from measured constants, ωB97M-V's values with 12 outer waters were 2.5 powers of ten off on average (50% of their mean size), with a mean error of +1.8.", "The local approximation can err more for a metal's oxo ions than for other species. On seven such reactions it was within 0.04 eV of canonical CCSD(T) for four, and off by 1.0, 2.2 and 2.3 powers of ten for the rest, the last being for HMnO₄'s pKa with no outer waters, which it puts at −2.0 against the canonical −4.3 (about 50% off)."], "members": [{"member": "n = 1", "note": "[WO₃(OH)]⁻ + C₂H₅NO₂ ⇌ [WO₂(C₂H₄NO₂)(OH)₂]⁻.", "ωB97M-V": 4.4, "PBE0-D3(BJ)": 0.4, "r²SCAN-D4": 2.2, "CCSD(T)": 3.1}, {"member": "n = 2", "note": "[WO₂(C₂H₄NO₂)(OH)₂]⁻ + C₂H₅NO₂ ⇌ [WO₃(C₂H₄NO₂)(C₂H₅NO₂)]⁻ + H₂O.", "ωB97M-V": -0.1, "PBE0-D3(BJ)": -0.2, "r²SCAN-D4": -0.4, "CCSD(T)": 0.9}], "agreement": {"margin": 0.5, "all methods": {"on_each_member's_sign": {"agree": 0, "disagree": 0, "too_close_to_tell": 2}, "on_each_pair's_order": {"agree": 1, "disagree": 0}}, "PBE0-D3(BJ) against ωB97M-V": {"on_each_member's_sign": {"agree": 0, "disagree": 0, "too_close_to_tell": 2}, "on_each_pair's_order": {"agree": 1, "disagree": 0}, "mean_difference": -2.05, "mean_absolute_difference_as_percent_of_the_mean_size": 91.1, "mean_absolute_difference_in_changes_between_members_as_percent_of_their_mean_size": 86.7}, "r²SCAN-D4 against ωB97M-V": {"on_each_member's_sign": {"agree": 1, "disagree": 0, "too_close_to_tell": 1}, "on_each_pair's_order": {"agree": 1, "disagree": 0}, "mean_difference": -1.25, "mean_absolute_difference_as_percent_of_the_mean_size": 55.6, "mean_absolute_difference_in_changes_between_members_as_percent_of_their_mean_size": 42.2}, "CCSD(T) against ωB97M-V": {"on_each_member's_sign": {"agree": 1, "disagree": 0, "too_close_to_tell": 1}, "on_each_pair's_order": {"agree": 1, "disagree": 0}, "mean_difference": -0.15, "mean_absolute_difference_as_percent_of_the_mean_size": 51.1, "mean_absolute_difference_in_changes_between_members_as_percent_of_their_mean_size": 51.1}}}, {"quantity": "log₁₀ K of exchange, with no outer waters", "methods_and_checks": ["Single points in def2-TZVPD and SMD water, with any CCSD(T) in a local approximation (DLPNO) and near its basis limit, on B3LYP-D4's structures and vibrations of the lowest forms that a learned potential proposed, at 25 °C. Each species' form was chosen by ωB97M-V, allowing for outer waters, and so needn't be its lowest without them, or in another method. We found too few measured constants of this sort to check it. As a rough guide, this is the check of our binding constants. Against 553 binding constants that were measured, or follow from measured constants, ωB97M-V's values with no outer waters were 9.3 powers of ten off on average (185% of their mean size), with a mean error of +9.3.", "The local approximation can err more for a metal's oxo ions than for other species. On seven such reactions it was within 0.04 eV of canonical CCSD(T) for four, and off by 1.0, 2.2 and 2.3 powers of ten for the rest, the last being for HMnO₄'s pKa with no outer waters, which it puts at −2.0 against the canonical −4.3 (about 50% off)."], "members": [{"member": "n = 1", "note": "[WO₃(OH)]⁻ + C₂H₅NO₂ ⇌ [WO₂(C₂H₄NO₂)(OH)₂]⁻.", "ωB97M-V": 3.3, "PBE0-D3(BJ)": 1.7, "r²SCAN-D4": 2.5, "LC-ωPBE-D3(BJ)": 3.5, "CCSD(T)": 2.0}, {"member": "n = 2", "note": "[WO₂(C₂H₄NO₂)(OH)₂]⁻ + C₂H₅NO₂ ⇌ [WO₃(C₂H₄NO₂)(C₂H₅NO₂)]⁻ + H₂O.", "ωB97M-V": -1.2, "PBE0-D3(BJ)": -0.5, "r²SCAN-D4": -0.6, "LC-ωPBE-D3(BJ)": -1.1, "CCSD(T)": -0.2}], "agreement": {"margin": 0.5, "all methods": {"on_each_member's_sign": {"agree": 1, "disagree": 0, "too_close_to_tell": 1}, "on_each_pair's_order": {"agree": 1, "disagree": 0}}, "PBE0-D3(BJ) against ωB97M-V": {"on_each_member's_sign": {"agree": 1, "disagree": 0, "too_close_to_tell": 1}, "on_each_pair's_order": {"agree": 1, "disagree": 0}, "mean_difference": -0.45, "mean_absolute_difference_as_percent_of_the_mean_size": 51.1, "mean_absolute_difference_in_changes_between_members_as_percent_of_their_mean_size": 51.1}, "r²SCAN-D4 against ωB97M-V": {"on_each_member's_sign": {"agree": 2, "disagree": 0}, "on_each_pair's_order": {"agree": 1, "disagree": 0}, "mean_difference": -0.1, "mean_absolute_difference_as_percent_of_the_mean_size": 31.1, "mean_absolute_difference_in_changes_between_members_as_percent_of_their_mean_size": 31.1}, "LC-ωPBE-D3(BJ) against ωB97M-V": {"on_each_member's_sign": {"agree": 2, "disagree": 0}, "on_each_pair's_order": {"agree": 1, "disagree": 0}, "mean_difference": 0.15, "mean_absolute_difference_as_percent_of_the_mean_size": 6.7, "mean_absolute_difference_in_changes_between_members_as_percent_of_their_mean_size": 2.2}, "CCSD(T) against ωB97M-V": {"on_each_member's_sign": {"agree": 1, "disagree": 0, "too_close_to_tell": 1}, "on_each_pair's_order": {"agree": 1, "disagree": 0}, "mean_difference": -0.15, "mean_absolute_difference_as_percent_of_the_mean_size": 51.1, "mean_absolute_difference_in_changes_between_members_as_percent_of_their_mean_size": 51.1}}}, {"quantity": "the product's shortest bond from the centre to that ligand, in Å", "methods_and_checks": ["B3LYP-D4 in C-PCM water, with no outer waters. Each species' form was chosen by ωB97M-V, allowing for outer waters, and so needn't be its lowest without them, or in another method."], "members": [{"member": "n = 1", "note": "In [WO₂(C₂H₄NO₂)(OH)₂]⁻.", "B3LYP-D4": 2.187}, {"member": "n = 2", "note": "In [WO₃(C₂H₄NO₂)(C₂H₅NO₂)]⁻.", "B3LYP-D4": 2.152}]}]}